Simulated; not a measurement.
{"formula": "ZnBeSi2N4", "space_group": "I-4", "property": "point defect", "of": {"defect": "O on N's site"}, "method": {"name": "HSE06 supercell at one k-point, with the atoms held where r²SCAN left them after a search in PBEsol, and corrected for its size", "program": "VASP 6.6.1, with our DFT code for the band gap and the permittivities, and pydefect 0.10.1 for the correction"}, "notes": ["Charges from +1 to −1 were calculated, in a supercell of 96 atoms whose images lie 9.9 Å apart. There, at one mean-value k-point, away from Γ, VASP relaxed eleven defect structures with PBEsol, and then, with r²SCAN, the best at each charge that the defect held. A relaxation stops, often at its first step in the second functional, once it is predicted to gain under 4 meV more in the first or 8 meV in the second, and that gain is counted. One that runs out of steps may have up to 50 meV left. The size correction (after Kumagai and Oba) uses a static permittivity of 8.7 to 9.1 by axis.", "Only the nearest neighbours are listed, so longer bonds may be left out.", "The remaining notes are on the crystal's structure and ground state.", "The gap in r²SCAN is typically 20 to 30% too narrow, by our tests."], "caution": "Some of these results are doubtful; see the notes after them.", "structure": {"cell": {"a": 4.24, "c": 8.256}, "sites": [["Zn", "2a", 0, 0, 0], ["Be", "2c", 0, 0.5, 0.25], ["Si", "2b", 0, 0, 0.5], ["Si", "2d", 0, 0.5, 0.75], ["N", "8g", 0.219, 0.2311, 0.6336]], "relaxed_in": "r²SCAN", "starting_structure": "a calculated one from the Open Quantum Materials Database"}, "values": {"host_band_gap_eV": 4.79, "stable_charges": [1, -1], "further_charges_may_be_stable": true, "transition_levels": [{"charges": "+1/-1", "above_valence_band_eV": 4.62, "below_conduction_band_eV": 0.17}]}, "ground_state": {"method": "r²SCAN", "program": "our DFT code", "energy_above_hull_meV_per_atom": 51, "magnetic_order": "none"}, "notes_on_the_results": {"notes": ["VASP then ran HSE06 on three of the defect's structures and on the perfect cell, with the atoms held. Those are the states that were stable in r²SCAN or might become so, and the hybrid hasn't tested any other charge. The valence-band top is the perfect cell's highest level, moved by r²SCAN's step from its k-point to the true top, and the gap of 4.8 eV is HSE06's by our DFT code.", "As the Fermi level rises through the gap, the defect's charge goes from +1 to −1. (+1/−1) lies 4.62 eV above the valence-band top and 0.17 eV below the conduction-band bottom. It takes more than one electron at once, but there the charge 0 lies 0.09 eV higher by a hydrogen-like estimate, so near that a negative U isn't shown.", "Counting from the valence-band top, the study from r²SCAN's energies, in the same gap, has (+1/−1) at 4.70 eV.", "At a charge of +1, it has 2 Si at 1.75 Å and 1 Zn at 2.09 Å, where N had 2 Si at 1.75 Å, 1 Be at 1.82 Å and 1 Zn at 1.98 Å (of which 1 Be is now 2.24 Å away). At a charge of −1, it has 1 Be at 1.54 Å, 1 Si at 1.71 Å and 1 Zn at 1.96 Å, where N had 2 Si at 1.75 Å, 1 Be at 1.82 Å and 1 Zn at 1.98 Å (of which 1 Si is now 2.47 Å away), and lies 0.7 Å off the site.", "HSE06 often makes so wide a gap too narrow, by a few tenths of an eV or, in the widest, by over 2 eV, so levels may lie further from one edge or both than is given, and one just inside the true gap may be missed."], "on_the_method": {"known_error": "Twenty donors' levels were 0.13 eV from measured ones on average, but the eight deeper than 0.1 eV were 0.3 off and the worst 1.2."}}, "run_times": {"this_property": ["Our DFT code, r²SCAN single point (8 atoms, 128 k-points): 6 s on 4 vCPUs (Intel Xeon Platinum 8259CL).", "Our DFT code, HSE06 single point with band energies (8 atoms, 75 k-points, bands at 3 k-points): 19 s on 16 vCPUs (AMD EPYC).", "Our DFT code, r²SCAN single point with band energies (8 atoms, 245 k-points, bands at 4 k-points): 7 s on 4 vCPUs (AMD EPYC).", "Our DFT code, r²SCAN DFPT Γ-point phonons, permittivity and Born charges with their ground state (8 atoms, 128 k-points, further k-points of its own for the field's response): 12 s on 16 vCPUs (AMD EPYC).", "pydefect, finite-size charge corrections, 12 runs: 2 to 3 s each on 4 vCPUs, summing to 27 s.", "Its runs, timed or not, include those on the perfect crystal, and the semilocal search for the defect's structures."]}}